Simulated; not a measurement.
{"formula": "La6SbO12", "space_group": "R-3", "property": "plasma frequency and Fermi velocity", "method": {"name": "r²SCAN", "program": "The DFT code and BoltzTraP2 26.3.1", "known_error": "In our tests on 28 metals, its plasma frequencies missed the measured ones by 13% in the median and were mostly too high, most of all in the magnets Fe and FeSn, at 1.7 and 2.6 times the measured."}, "notes": ["BoltzTraP2 interpolated the bands from 376 irreducible k-points. The sums over the Fermi surface are at 300 K, without spin–orbit coupling. The plasma frequency is Drude's, unscreened. All electrons are taken to have one mean free path λ, which isn't calculated. Correlations that make electrons heavier are left out.", "These are the figures of the magnetic order that is given, and can change much with that order.", "The remaining notes are on the crystal's structure and ground state.", "Without a U, r²SCAN can turn an insulating oxide or halide with moments into a metal.", "r²SCAN can give a metal moments that are too large, or that the real one lacks, and can choose the wrong order."], "caution": "The crystal's structure or ground state is in some doubt; see the notes after the results.", "structure": {"cell": {"a": 10.362, "c": 9.907}, "sites": [["La", "18f", 0.051, 0.2581, 0.6534], ["Sb", "3a", 0, 0, 0], ["O", "18f", 0.0383, 0.2275, 0.4043], ["O", "18f", 0.0419, 0.1835, 0.8929]], "relaxed_in": "r²SCAN", "starting_structure": "a calculated one from the Alexandria database"}, "values": {"plasma_frequency_eV": 0.66, "rms_fermi_velocity_1e5_m_per_s": 0.62, "resistivity_times_mean_free_path_1e-16_ohm_m2": 78.0, "lowest_plasma_frequency_eV": 0.49, "highest_plasma_frequency_eV": 0.73, "resistivity_times_mean_free_path_along_best_axis_1e-16_ohm_m2": 65.3, "resistivity_times_mean_free_path_along_worst_axis_1e-16_ohm_m2": 127, "spin_polarisation_of_current_percent": -99}, "ground_state": {"method": "r²SCAN", "program": "dft", "energy_above_hull_meV_per_atom": 49, "magnetic_order": "ferromagnetic", "kind_of_order_is_decided_in_this_method": false}, "notes_on_the_results": {"notes": ["The plasma frequency is 0.73 eV in the ab plane and 0.49 along c, with a root mean square of 0.66.", "The resistivity times λ is 65.3 × 10⁻¹⁶ Ω m² in the ab plane and 127 along c, with a harmonic mean of 78.0.", "The mean plasma frequency is 0.04 eV for the majority spin and 0.66 eV for the minority spin, which add in squares. In these sums the two spins have 0.00 and 0.69 states per eV and atom. With one relaxation time, the current's spin polarisation is 99%, in favour of the minority spin.", "The remaining notes are on the crystal's structure and ground state.", "The magnetic order is undecided, since no order with opposed spins was tried.", "The ground state's Fermi level lies less than 0.1 eV below a gap of about 4.1 eV, with 1 hole between them for every 19 atoms."]}, "run_times": {"this_property": ["r²SCAN single point with band energies, 5 runs (19 atoms, 320 k-points, spin-polarised): from 37 s (bands at 50 k-points) to 88 s (bands at 320 k-points) on 16 vCPUs (AMD EPYC), summing to 5.5 min.", "BoltzTraP2, band interpolation and Boltzmann transport, 3 runs (19 atoms, 15 bands): from 3 s (50 irreducible k-points) to 4 s (376 irreducible k-points) on 4 vCPUs (Intel Xeon), summing to 10 s.", "Together these used 88 vCPU-minutes."]}}